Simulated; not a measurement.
{"material": "amorphous N₅₂Si₄₈ at 2.982 g/cm³", "nominal_atomic_percent": {"N": 52.0, "Si": 48.0}, "how_its_cells_were_made": "Learned potentials (NEPs) cooled 6 melts of about 100 atoms (starting temperature 4300 to 4800 K) at 7.7 to 480 K/ps, at the stated density. Of several coolings of each, the amorphous one of lowest energy was annealed by the learned potential PET-MAD. The amorphous ones were 6 from NEP89. VASP, in r²SCAN+rVV10 without spin, then relaxed each glass's atoms at 0 K. Springs hindered gas molecules from forming while it was hot. The density is an input. So fast a quench leaves far more dangling bonds than a real film has, and the composition may really crystallise or unmix.", "cell": "Number 2 of 6. One cell's values scatter about the glass's.", "atoms_in_the_cell": {"N": 52, "Si": 48}, "structure": {"method": "A learned potential's quench, last relaxed in r²SCAN+rVV10 by our DFT code.", "cubic_cell_side_angstrom": 10.496, "positions_angstrom": {"N": [[0.54, 5.65, 6.18], [1.99, 0.95, 1.44], [8.13, 9.28, 0.83], [0.24, 2.56, 5.84], [5.18, 5.19, 6.82], [9.82, 5.4, 8.73], [1.83, 3.97, 7.68], [5.81, 4.35, 0.73], [9.66, 10.42, 6.03], [0.09, 9.33, 2.09], [4.19, 0.82, 3.17], [6.02, 2.63, 6.69], [3.86, 7.38, 8.65], [7.35, 4.84, 2.87], [6.95, 2.05, 2.04], [4.21, 10.04, 7.57], [9.81, 1.7, 1.6], [5.94, 8.78, 9.77], [1.2, 0.52, 7.45], [1.48, 0.3, 4.28], [3.33, 2.11, 6.7], [2.85, 8.85, 2.67], [4.72, 3.52, 4.51], [3.37, 9.66, 10.31], [2.09, 4.25, 4.61], [3.9, 6.27, 4.34], [8.4, 10.45, 3.44], [5.66, 9.79, 2.04], [8.41, 7.65, 3.08], [10.18, 7.85, 10.17], [6.83, 0.14, 5.94], [0.41, 2.93, 9.71], [1.66, 5.98, 9.5], [6.17, 7.13, 1.61], [8.63, 4.36, 5.59], [6.29, 7.65, 7.29], [8.64, 4.07, 0.56], [8.46, 8.93, 8.47], [7.45, 3.75, 8.59], [4.54, 3.69, 8.92], [8.36, 8.44, 5.67], [7.2, 6.33, 9.65], [10.44, 0.06, 9.99], [4.64, 1.69, 0.6], [4.51, 9.1, 4.88], [0.53, 7.99, 4.48], [9.9, 5.52, 3.4], [2.84, 1.6, 9.15], [8.85, 2.71, 3.83], [0.29, 7.91, 7.38], [0.95, 4.26, 1.43], [6.48, 6.4, 4.7]], "Si": [[3.38, 6.46, 10.15], [6.44, 8.76, 0.93], [1.21, 7.28, 5.99], [8.48, 1.54, 2.71], [0.37, 0.45, 1.11], [4.37, 9.01, 9.02], [3.15, 3.02, 8.15], [9.53, 7.02, 4.29], [2.76, 4.43, 1.38], [1.21, 4.03, 6.04], [5.49, 1.07, 1.96], [7.03, 6.55, 3.0], [7.18, 3.76, 1.54], [5.15, 5.2, 5.05], [8.8, 9.14, 2.39], [5.9, 3.9, 7.81], [0.28, 6.9, 8.88], [5.75, 6.05, 0.26], [2.83, 8.39, 0.92], [10.17, 3.22, 0.76], [4.54, 3.37, 0.13], [9.25, 9.28, 9.96], [4.35, 9.6, 3.23], [10.43, 1.41, 8.78], [9.03, 2.7, 5.56], [4.73, 2.15, 5.7], [7.39, 1.59, 6.77], [9.25, 5.78, 6.26], [3.68, 7.62, 5.45], [2.88, 0.7, 7.68], [7.07, 7.88, 8.79], [9.43, 8.95, 7.0], [8.21, 10.06, 5.12], [0.66, 7.79, 1.06], [1.28, 9.22, 3.51], [8.0, 1.91, 8.93], [2.47, 5.64, 3.65], [3.19, 3.36, 3.64], [5.11, 10.34, 5.99], [8.69, 4.4, 3.86], [2.51, 1.25, 3.12], [3.19, 0.86, 0.13], [0.62, 0.85, 5.86], [7.36, 7.08, 6.06], [0.83, 4.47, 8.98], [8.28, 4.93, 9.5], [4.76, 6.84, 7.29], [0.61, 5.73, 2.28]]}}, "density": {"method": "It's an input.", "g_per_cm3": 2.98}, "pressure": {"method": "The static pressure at that density, in r²SCAN+rVV10 by our DFT code.", "known_error": "It was within 1.5 GPa of VASP's in 19 films. It depends on the quench, and isn't a prediction of a deposited film's stress.", "gpa": -2.1}, "thermal_conductivity": {"method": "Calculated by the harmonic theory of Allen and Feldman, in r²SCAN+rVV10 without spin, by our plane-wave PAW DFT code. That relaxed the cell's atoms again at its volume, to 0.003 eV/Å, and found its force constants by perturbation theory, at 500 eV and the k-point (¼, ¼, ¼). They were interpolated to 4×4×4 wavevectors, with the long-ranged forces of the Born charges. A mode's diffusivity sums its couplings to the others by the heat flux, and we gave that sum's delta function a Gaussian's standard deviation of 1.7 meV, which is four spacings of the lower half of the modes. The modes have Bose–Einstein statistics, and the structure is frozen at every temperature. Anharmonicity, the long free paths of sound waves, any electrons' heat and a film's interfaces are left out.", "known_error": "It failed its check, and can read far too low. For 17 films of silicon nitride, silicon and carbon at room temperature, it gave a median 0.7 of the measured value, and 0.4 to 1.0 for eight in ten. It told them apart no better than one constant does. Hydrogenated silicon came out at a third of the measured value, and a bulk diamond-like carbon at under a tenth. Three carbon films read 0.8 to 1.5 at room temperature, and 0.4 to 0.9 at 100 K.", "cautions": ["Some of these results are doubtful; see the notes after them."], "at_300_k_w_per_m_k": 1.34, "along_x_y_and_z_at_300_k_w_per_m_k": [1.31, 1.44, 1.29], "by_temperature_w_per_m_k": {"100 K": 0.499, "150 K": 0.81, "200 K": 1.05, "250 K": 1.22, "300 K": 1.34, "400 K": 1.51, "500 K": 1.61, "600 K": 1.67}, "notes_on_the_results": {"cautions": ["In this cell, halving or doubling the Gaussian changes the value at 100 K by 20%."]}}, "dielectric_response": {"method": "Perturbation theory in r²SCAN+rVV10 by our DFT code, on a shifted 2×2×2 mesh, with the ions' part from the harmonic modes at Γ. One soft mode can dominate that part in a cell.", "known_error": "These weren't checked against measurements, and defect levels in a quenched cell's gap can inflate them. In 16 cells the electronic constant was a median 7% above that of a method in VASP, and the static one 11%.", "electronic_dielectric_constant": 5.43, "static_dielectric_constant": 10.4, "mean_born_charges_e": {"N": -2.71, "Si": 2.93}}, "run_times": ["r²SCAN+rVV10 relaxation, perturbation theory with a field and Allen–Feldman sums in our DFT code (100 atoms): 546 s on 16 vCPUs (AMD EPYC)."]}